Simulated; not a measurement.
{"formula": "CsTlPuCl6", "space_group": "Cc", "property": "orbital make-up of the electronic states", "method": {"name": "r²SCAN+U (U = 1 eV on Pu), with Löwdin's projections of the states", "program": "dft", "known_error": "We haven't tested it with a U on an f shell, and without a U another choice of orbitals often changes a share by 10 to 60% of itself, and typically moves a centre by 0.1 eV, or by 0.3 for an early metal's d and 0.7 for a metal's p."}, "notes": ["The DFT code projects the states on free atoms' orbitals, made orthogonal by Löwdin's method, and our own script averages over energy, so counts and shares are approximate.", "A shell's centre is the mean energy of the middle 80% of its filled states, over all its element's atoms, and its marks are the means around their 10% and 90% points. Its count includes its share of the bonds, so a formally empty shell has one too.", "Energies are from the valence-band top, and states are counted down to −12 eV, or −17 for Cs 5p, Tl 6s, Tl 6p, Pu 6d and Cl 3p. A shell may have gaps between its marks, so its centre is a mean and needn't be a level. Weight in a distant band can pull a mark far out, and the centre too.", "The U lowers the filled states of the shell that it acts on and raises the empty ones, so these figures depend on its size.", "In reality the 5f states of Pu are much changed by spin–orbit coupling and by correlation, which are left out, so their figures are only a rough guide.", "The shares of the highest filled and the lowest empty state are means over any states that are degenerate with them. Those within 0.3 eV can differ, since a flatter band nearby can outweigh that state.", "The rest of the states lies in shells that aren't named, such as most elements' outer s, or in no orbital, as between the atoms. Most metals' empty p shells aren't projected on, so their neighbours' counts and shares take in part of that weight.", "The empty d shell of Cs isn't projected on, so the other atoms' shares take in part of that weight.", "The d shell of Pu is wide enough to take in part of the neighbours' states, so its weight in the filled states can be too high.", "These states are calculated without spin–orbit coupling, which would split Cs 5p and Tl 6p.", "The remaining notes are on the crystal's structure and ground state.", "r²SCAN+U can choose the wrong magnetic order, or give one to a crystal that really has none."], "caution": "The crystal's structure or ground state is in some doubt; see the notes after the results.", "values": {"filled_shells": {"Cs 5p": {"electrons_per_atom": 6.0, "centre_eV": -6.13, "lower_mark_eV": -6.2, "upper_mark_eV": -5.9}, "Tl 6s": {"electrons_per_atom": 1.9, "centre_eV": -2.87, "lower_mark_eV": -3.8, "upper_mark_eV": -0.7}, "Tl 6p": {"electrons_per_atom": 0.6, "centre_eV": null, "lower_mark_eV": null, "upper_mark_eV": -0.8}, "Pu 6d": {"electrons_per_atom": 2.3, "centre_eV": null, "lower_mark_eV": null, "upper_mark_eV": -1.7}, "Pu 5f": {"electrons_per_atom": 4.8, "centre_eV": -1.49, "lower_mark_eV": -2.2, "upper_mark_eV": -0.3}, "Cl 3p": {"electrons_per_atom": 5.4, "centre_eV": -1.42, "lower_mark_eV": -2.5, "upper_mark_eV": -0.5}}, "shares_within_0.3_eV_of_the_valence_band_top_percent": {"Cl 3p": 60, "Pu 5f": 36, "Tl 6s": 2, "Tl 6p": 1, "the rest": 2}, "shares_within_0.3_eV_of_the_conduction_band_bottom_percent": {"Pu 5f": 87, "Cl 3p": 12, "the rest": 1}, "shares_of_the_highest_filled_state_percent": {"Cl 3p": 58, "Pu 5f": 40, "Tl 6p": 1, "the rest": 2}, "shares_of_the_lowest_empty_state_percent": {"Pu 5f": 93, "Cl 3p": 6, "the rest": 1}, "other_spins_edge_below_the_valence_band_top_eV": 0.42, "other_spins_edge_above_the_conduction_band_bottom_eV": 1.08, "top_and_bottom_have_opposite_spins": false}, "structure": {"cell": {"a": 7.48, "b": 12.959, "c": 12.055, "beta": 91.18}, "sites": [["Cs", "4a", 0, 0.1657, 0], ["Tl", "4a", 0.0244, 0.4969, 0.2167], ["Pu", "4a", 0.0009, 0.1673, 0.6237], ["Cl", "4a", 0.0162, 0.0039, 0.7481], ["Cl", "4a", 0.231, 0.2642, 0.749], ["Cl", "4a", 0.2368, 0.2722, 0.2458], ["Cl", "4a", 0.2517, 0.4278, 0.0072], ["Cl", "4a", 0.2654, 0.0941, 0.5105], ["Cl", "4a", 0.4864, 0.1626, 0.0079]], "relaxed_in": "r²SCAN+U (U = 1 eV on Pu)", "starting_structure": "a calculated one from the Alexandria database"}, "ground_state": {"method": "r²SCAN+U", "program": "dft", "energy_above_hull_meV_per_atom": 9, "magnetic_order": "ferromagnetic", "kind_of_order_is_decided_in_this_method": false}, "notes_on_the_results": {"notes": ["Part of Tl 6p lies far down, among the s bands, which pull its lower mark down to −13.6 eV, and can pull its centre too, which comes out at −3.64 eV, so neither is given as a value.", "Part of Pu 6d lies far down, among the s bands, which pull its lower mark down to −13.8 eV, and can pull its centre too, which comes out at −4.87 eV, so neither is given as a value.", "The highest energy at which Cs 5p holds most of the states is −6.02 eV, and the next band begins 2.10 eV above that.", "The remaining notes are on the crystal's structure and ground state.", "The crystal's relaxation moved far from the starting structure.", "The crystal's relaxation began in space group P-31c with 18 atoms in the primitive cell, and didn't keep that symmetry.", "The ground state's moments on plutonium are the spins alone, without the orbital moments that spin–orbit coupling brings. The real moments on plutonium, and their order, may be quite different, or they may vanish.", "The magnetic order is undecided, since the lowest states are too close to rank with confidence. The spins lie 7.3 Å or more apart and hardly couple, so they would be paramagnetic at all but the lowest temperatures.", "The electrons with a U may settle in several states, and this is the lowest that a search found in this cell. An order of f orbitals can distort a crystal far more here than it really does."]}, "run_times": {"this_property": ["r²SCAN+U single point with density of states (18 atoms, 48 k-points, 405-point k-mesh for the density of states, spin-polarised): 5.6 min on 16 vCPUs (Intel Xeon)."]}}